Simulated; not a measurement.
{"formula": "ThVB4", "space_group": "Cmmm", "property": "optical response and colour of a metal", "method": {"name": "r²SCAN", "program": "dft", "known_error": "In our tests on 21 metals, its reflectance near 633 nm missed the measured one by 4 percentage points in the median, but by 19 to 28 in copper, TiN and AuAl₂, and in an earlier test by 38 in VN."}, "notes": ["The spectrum is that of independent particles, without local fields or spin–orbit coupling. The free electrons' damping isn't calculated, but taken as 0.1 eV. The transitions between bands are smeared by 0.1 eV, and their lifetimes, which would smooth peaks and dips, are left out.", "A reflectance is a flat surface's at normal incidence, and the colour is that of its mirror reflection in daylight. They and ε are means over polarisations. The film is free-standing and has that mean ε, and the sunlight is AM1.5G. The sphere is far smaller than the wavelength, and a value for a range is a mean over photon energy.", "These are the figures of the magnetic order that is given, and can change much with that order. The plasma energy and colour can be far off if the moments are false.", "The remaining notes are on the crystal's structure and ground state.", "r²SCAN can give a metal moments that are too large, or that the real one lacks, and can choose the wrong order."], "caution": "Some of these results are doubtful; see the notes after them.", "values": {"unscreened_plasma_energy_of_free_electrons_eV": null, "polarisation_of_plasmon_and_onset": "none, as they are those of the mean ε", "lowest_plasmon_eV": null, "interband_onset_eV": null, "reflectance_percent": {"450 nm": 43, "550 nm": 45, "633 nm": 44, "650 nm": 45}, "permittivity_at_633_nm": {"ε1": 7.7, "ε2": 16}, "interband_ε2": {"0.5 eV": 39, "0.75 eV": 36, "1 eV": 24, "1.25 eV": 25, "1.5 eV": 18, "2 eV": 15, "3 eV": 15, "5 eV": 11}, "colour_CIELAB": {"L*": 72, "a*": -1, "b*": 1, "C*": 2}, "sunlight_absorbed_by_an_opaque_piece_percent": 52, "daylight_through_a_10_nm_film_percent": 27, "width_of_hyperbolic_range_eV": 0.0, "absorption_of_a_small_sphere_in_water_um2_per_um3": {"400 to 700 nm": 11, "700 to 1350 nm": 4.8}, "mean_interband_ε2_from_800_to_2500_nm": 28}, "structure": {"cell": {"a": 7.465, "b": 9.601, "c": 3.693}, "sites": [["Th", "4i", 0, 0.1976, 0], ["V", "4g", 0.3363, 0, 0], ["B", "4h", 0.1331, 0, 0.5], ["B", "4j", 0, 0.411, 0.5], ["B", "8q", 0.2208, 0.3458, 0.5]], "relaxed_in": "r²SCAN", "starting_structure": "a calculated one from the Materials Project"}, "ground_state": {"method": "r²SCAN", "program": "dft", "energy_above_hull_meV_per_atom": 0, "magnetic_order": "antiferromagnetic"}, "notes_on_the_results": {"notes": ["In this method it is a semimetal, whose few free carriers depend on how the Fermi level is smeared. Their plasma energy comes out about 1.2 eV (1.0 along a, 1.0 along b and 1.6 along c), which is too rough to count as a value, and the plasmon gets none either.", "The mean ε₂ of the transitions between bands is already over 1 at 0.3 eV, the lowest energy that is looked at, so no onset is given.", "At 633 nm, by axis, ε is 7.3 + 19i along a, 9.5 + 18i along b and 6.2 + 10i along c. Depending on the polarisation, it reflects 49% along a, 47% along b and 36% along c, a contrast of 12 points by the unrounded values.", "The absorption of a small sphere of it in water has no strong, clear peak between 0.5 and 5 eV, but rises to 42 μm² per μm³ by 5 eV. The sphere's plasmon needs ε₁ near −3.5 and a small ε₂.", "From 4.47 eV to 5.38 eV, ε₁ is negative for one polarisation and positive for another, and that is the widest of several such stretches. But to count as hyperbolic it has to be larger in size than ε₂ in both, and no such range is 0.05 eV wide. Within that stretch it comes nearest at 5.16 eV, where ε is 1.2 + 9.9i along a, −0.62 + 9.1i along b and 2.5 + 12i along c."]}, "run_times": {"this_property": ["r²SCAN single point with independent-particle optics (12 atoms, 704 k-points, 78 empty bands, spin-polarised): 62 min on 16 vCPUs (Intel Xeon)."]}}